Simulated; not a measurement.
{"formula": "FeNb3Se6", "space_group": "P6_322", "property": "Bader charges", "method": {"name": "r²SCAN, with Bader's analysis of the density", "program": "our DFT code", "known_error": "In our tests on over 100 crystals, our DFT code's and VASP's mean charges of an element differed by 0.01 e in the median, and by about 0.3 e at most, in perchlorates, where our DFT code's match a calculation with all the electrons."}, "notes": ["A Bader charge is not an oxidation state: in a salt it's usually smaller, and in an alloy it also counts how the atoms share the space.", "Our own script averages the atoms' charges, and gives any maximum of the density on a bond between two like atoms of a non-metal or metalloid to those atoms.", "The remaining notes are on the crystal's structure and ground state.", "Without a U, r²SCAN can turn an insulating sulfide or selenide with moments into a metal, as r²SCAN did GaV₄S₈ in our tests, though most such metals had no gap in HSE06 either.", "r²SCAN can give a metal moments that are too large, or that the real one lacks, and can choose the wrong order.", "r²SCAN puts the magnetic metals Cr, Fe and Co too low in energy beside many of their compounds, so this crystal's energy above the hull may be too high."], "caution": "Some of these results are doubtful; see the notes after them.", "values": {"mean_charges_e": null}, "structure": {"cell": {"a": 6.053, "c": 12.846}, "sites": [["Fe", "2c", "1/3", "2/3", 0.25], ["Nb", "2a", 0, 0, 0], ["Nb", "4f", "1/3", "2/3", 0.0002], ["Se", "12i", 0.0036, 0.3334, 0.8709]], "relaxed_in": "r²SCAN", "starting_structure": "a calculated one from the Materials Project"}, "ground_state": {"method": "r²SCAN", "program": "our DFT code", "energy_above_hull_meV_per_atom": 5, "magnetic_order": "antiferromagnetic"}, "notes_on_the_results": {"notes": ["A run for this analysis departs from the ground state's: a moment differs by 0.16 μB. So one of the two isn't converged, or they are in different states. For that reason its figures, which follow, don't count as the crystal's values.", "Bader charges, in e, as each element's mean: Fe +1.03, Nb +1.39 and Se −0.87.", "The atoms' regions have mean volumes, in Å³, of: Fe 11.3, Nb 14.5 and Se 24.9.", "The remaining notes are on the crystal's structure and ground state.", "In its magnetic order, a distortion shifts atoms by up to 0.02 Å, which is averaged out in the structure that is given."]}, "run_times": {"this_property": ["Our DFT code, r²SCAN single point with Bader charges (40 atoms, 108 k-points, spin-polarised): 22 min on 16 vCPUs (Intel Xeon)."]}}